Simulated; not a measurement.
{"molecule": "BMe2(OCH2CF3)", "what": "How dimethyl(2,2,2-trifluoroethoxy)borane ionises, takes up an electron and breaks into ions, in the gas", "formula": "C4H8BF3O", "ligands": {"Me": "methyl", "OCH2CF3": "2,2,2-trifluoroethoxo"}, "about": "Each species is calculated as one molecule in vacuum, in its lowest form found. Molecules are chosen to fill series, and some have never been made.", "series": ["The ions of MMe2(OCH2CF3), in the gas", "The ions of BMe2X, in the gas", "Ions by the loss of Me from MMe2(OCH2CF3), in the gas", "Ions by the loss of Me from BMe2X, in the gas", "Ions by the loss of OCH2CF3 from MMe2(OCH2CF3), in the gas", "Ions by the loss of X from BMe2X, in the gas"], "method": {"program": "PySCF 2.15.1, with density fitting. Our own code converges most of its orbitals, by direct minimisation, moves the atoms, and does some of its sums in a faster order.", "structures": "Relaxed in ωB97X-D3(BJ) and def2-TZVP (def2-SVP on C and H past 12 atoms), with core potentials beyond Kr, and with diffuse s and p functions for an anion. Differences of its forces gave the harmonic vibrations. Hirshfeld's charges and spins rest on spherical, spin-restricted Hartree–Fock atoms in their ground configurations, with fractional fillings.", "search": "A neutral's shapes, conformers and spins were searched with the learned potential OrbMol-v2, and then with DFT. Each ion was relaxed in its likely spins, first in def2-SVP, from the neutral's structure, from forms that the potential proposed and, with up to 8 atoms, from stretched and bent ones. It's the lowest form that any start reached, even if its bonds changed. Other isomers weren't searched for, and may lie lower.", "energies": "Differences of single points on those structures, with all electrons and scalar relativity (X2C), in x2c-TZVPPall with diffuse s, p and d functions (on H, x2c-TZVPall with a diffuse s). Each electronic state is the lowest found in ωB97X-D3(BJ), and the other methods start from it. Open shells are unrestricted, and so is a singlet where that was found to lower it. The main method is ωB97M-V, whose VV10 term is added after convergence, and B2GP-PLYP is a double hybrid. Each species has the spin that is lowest in ωB97M-V, unless all three other functionals put another lower. PBE0, and r²SCAN more so, tend to spread a hole or an extra electron too widely, which makes such ions too stable. An anion counts only if it holds its electron, in ωB97M-V and at its own structure, since the energy of one that doesn't depends on the basis.", "CCSD(T)": "On BHandHLYP's determinant of the same state, in x2c-QZVPPall with diffuse s to f functions (on H, x2c-TZVPPall with diffuse s and p). The empty orbitals are cut to the natural ones with fillings over about 10⁻⁴, and MP2 adds the rest. The valence is correlated, with the outer core of groups 1 to 12 and the filled d shell of groups 13 and 14. It isn't extrapolated to a complete basis.", "shared_terms": "Every method's value includes the same spin–orbit shift, from two-component X2C with Boettger's screening, in a split-valence basis, with 30% exact and 70% non-collinear Slater exchange, whose spin part is scaled where a transition metal's spin would otherwise change. In tests that scaling itself lowered a state by up to 0.14 eV (2% of an ionisation energy), and which states had it isn't recorded. The shift can also miss much of a degenerate level's lowering, which matters most in small radicals of heavy metals. Adiabatic values and thresholds are for 0 K, with the same unscaled zero-point energies. Vertical ones have none. An affinity is positive where the anion lies below the neutral.", "neutrals_whose_search_was_refined_in_PBE0-D3(BJ)_in_dft": ["BMe2(OCH2CF3)", "CH3", "BMe2", "OCH2CF3"]}, "checks_against_measurements": ["On 58 measured vertical ionisation energies of main-group molecules (all closed-shell, and mostly halides, hydrides and organics), ωB97M-V is off by a mean of 0.14 eV (1.3%), which passes the limit of 3% that was set beforehand, as do its trends. It had no case like this one, so this counts as unchecked.", "On 34 measured adiabatic ionisation energies of main-group molecules (mostly small hydrides, halides and alkyls, and none of Ga, In, Sn or Zn), ωB97M-V is off by a mean of 0.16 eV (1.6%), which passes the limit of 3% that was set beforehand, as do its trends. It had no case like this one, so this counts as unchecked.", "On 16 measured thresholds of dissociative ionisation (of halomethanes, three hydrides and three carbonyls), ωB97M-V is off by a mean of 0.25 eV (2.1%), which passes the limit of 3% that was set beforehand, as do its trends. It had no case like this one, so this counts as unchecked.", "Vertical affinities and the other thresholds have no check of their own."], "check_of_the_search": "120 of these molecules, of up to 25 atoms, were drawn at random and calculated again from other starts, with twice the search. Of 63 main-group ones, 59 kept their ionisation energies and adiabatic affinity within 0.05 eV (about 0.5% of an ionisation energy), and in 1 a value changed by over 0.2 eV or only one search found the ion. Of 57 with a transition metal, 54 kept their ionisation energies and adiabatic affinity within 0.05 eV (about 0.5% of an ionisation energy), and in none a value changed by over 0.2 eV or only one search found the ion.", "check_in_a_second_code": "Psi4 1.11 repeated ωB97M-V's single points for 56 small molecules drawn at random, from its own first guess and with no search for the electronic state. Of 99 adiabatic ionisation energies and affinities, 88 agree within 0.02 eV (about 0.2% of an ionisation energy, or 1% of an affinity), and 9 differ by over 0.1 eV. In 8 of those Psi4's total energies are the higher, as they would be if it stopped in a higher state. The median difference is 0.3 meV. ", "ionisation": {"vertical_ionisation_energy": {"eV": {"ωB97M-V": 10.84, "PBE0-D3(BJ)": 10.59, "r²SCAN-D4": 10.35, "B2GP-PLYP-D3(BJ)": 10.84, "CCSD(T)": 11.02}, "agreement": "They agree on its sign, and span 0.67 eV (6% of ωB97M-V's).", "of_which_eV": {"spin–orbit": 0.0}}, "adiabatic_ionisation_energy": {"eV": {"ωB97M-V": 9.92, "PBE0-D3(BJ)": 9.74, "r²SCAN-D4": 9.58, "B2GP-PLYP-D3(BJ)": 9.91, "CCSD(T)": 10.06}, "agreement": "They agree on its sign, and span 0.48 eV (5% of ωB97M-V's).", "of_which_eV": {"zero-point": -0.09, "spin–orbit": 0.0}}, "the_ion's_relaxation_from_the_neutral's_structure_in_ωB97M-V_eV": -0.82, "the_orbital_that_is_emptied_in_ωB97M-V": {"percent_on": {"C 2p": 51, "O 2p": 22, "B 2p": 10, "H 1s": 8}, "rms_radius_Å": 1.8, "without_that_electron_it_is_a": "doublet"}}, "attachment": {"notes": ["At the neutral's structure, BMe2(OCH2CF3)⁻ isn't bound in these calculations, so no vertical affinity is given.", "No form of BMe2(OCH2CF3)⁻ was found that holds its electron and lies less than 1 eV above BMe2(OCH2CF3), in ωB97X-D3(BJ) and without zero-point energy."]}, "breaking": {"a_threshold_is": "The least energy that an electron has to bring, for two parts at rest in their lowest forms. An ion can appear later than that, since no barrier or rate of breaking is calculated, and attachment happens only at the molecule's resonances, which aren't calculated either. A negative threshold means that the step gives out energy. To break a bond into neutrals or an ion pair, an electron usually has to excite the molecule first, which can take several eV more than the energy given. Only the breaks that are listed were calculated, and another, such as one within a ligand or the loss of H2 or HX, may need less.", "breaks": [{"parts": [{"species": "BMe(OCH2CF3)", "name": "methyl(2,2,2-trifluoroethoxo)boron", "spins": {"BMe(OCH2CF3)": "doublet", "BMe(OCH2CF3)⁺": "singlet", "BMe(OCH2CF3)⁻": "singlet"}, "in_ωB97M-V_eV": {"adiabatic ionisation energy": 5.97}}, {"species": "CH3", "name": "methyl radical", "spins": {"CH3": "doublet", "CH3⁺": "singlet", "CH3⁻": "singlet"}, "in_ωB97M-V_eV": {"adiabatic ionisation energy": 9.74, "adiabatic electron affinity": 0.05}}], "thresholds": [{"bond dissociation energy at 0 K": "BMe2(OCH2CF3) → BMe(OCH2CF3) + CH3", "eV": {"ωB97M-V": 4.51, "PBE0-D3(BJ)": 4.3, "r²SCAN-D4": 4.09, "B2GP-PLYP-D3(BJ)": 4.33, "CCSD(T)": 4.41}, "agreement": "They agree on its sign, and span 0.42 eV (9% of ωB97M-V's).", "of_which_eV": {"zero-point": -0.25, "spin–orbit": 0.0}}, {"dissociative ionisation": "e⁻ + BMe2(OCH2CF3) → BMe(OCH2CF3)⁺ + CH3 + 2 e⁻", "eV": {"ωB97M-V": 10.48, "PBE0-D3(BJ)": 10.49, "r²SCAN-D4": 10.33, "B2GP-PLYP-D3(BJ)": 10.4, "CCSD(T)": 10.56}, "agreement": "They agree on its sign, and span 0.23 eV (2% of ωB97M-V's).", "of_which_eV": {"zero-point": -0.23, "spin–orbit": 0.0}, "dissociation_energy_of_BMe2(OCH2CF3)⁺_into_these_in_ωB97M-V_eV": 0.56}, {"dissociative ionisation": "e⁻ + BMe2(OCH2CF3) → BMe(OCH2CF3) + CH3⁺ + 2 e⁻", "eV": {"ωB97M-V": 14.25, "PBE0-D3(BJ)": 14.29, "r²SCAN-D4": 14.24, "B2GP-PLYP-D3(BJ)": 14.1, "CCSD(T)": 14.21}, "agreement": "They agree on its sign, and span 0.19 eV (1% of ωB97M-V's).", "of_which_eV": {"zero-point": -0.21, "spin–orbit": 0.0}, "dissociation_energy_of_BMe2(OCH2CF3)⁺_into_these_in_ωB97M-V_eV": 4.32}, {"dissociative attachment": "e⁻ + BMe2(OCH2CF3) → BMe(OCH2CF3)⁻ + CH3", "of_which_eV": {"zero-point": -0.32, "spin–orbit": 0.0}}, {"dissociative attachment": "e⁻ + BMe2(OCH2CF3) → BMe(OCH2CF3) + CH3⁻", "eV": {"ωB97M-V": 4.46, "PBE0-D3(BJ)": 4.37, "r²SCAN-D4": 4.22, "B2GP-PLYP-D3(BJ)": 4.38, "CCSD(T)": 4.35}, "agreement": "They agree on its sign, and span 0.24 eV (5% of ωB97M-V's).", "of_which_eV": {"zero-point": -0.28, "spin–orbit": 0.0}}, {"ion pair": "e⁻ + BMe2(OCH2CF3) → BMe(OCH2CF3)⁺ + CH3⁻ + e⁻", "eV": {"ωB97M-V": 10.43, "PBE0-D3(BJ)": 10.57, "r²SCAN-D4": 10.46, "B2GP-PLYP-D3(BJ)": 10.45, "CCSD(T)": 10.51}, "agreement": "They agree on its sign, and span 0.14 eV (1% of ωB97M-V's).", "of_which_eV": {"zero-point": -0.26, "spin–orbit": 0.0}}]}, {"parts": [{"species": "BMe2", "name": "dimethylboron", "spins": {"BMe2": "doublet", "BMe2⁺": "singlet", "BMe2⁻": "singlet"}, "in_ωB97M-V_eV": {"adiabatic ionisation energy": 5.87, "adiabatic electron affinity": 0.06}}, {"species": "OCH2CF3", "name": "2,2,2-trifluoroethoxyl radical", "spins": {"OCH2CF3": "doublet", "OCH2CF3⁺": "singlet", "OCH2CF3⁻": "singlet"}, "in_ωB97M-V_eV": {"adiabatic ionisation energy, to OCH2CF3⁺ (rearranged)": 7.79, "adiabatic electron affinity": 2.45}, "notes": ["OCH2CF3⁺ has 1 stretched or broken C–C bond (2.43 Å) and 1 new O–C contact at a bonding distance (1.54 Å).", "In the search's def2-SVP, the lowest form with the neutral's bonds is a triplet 3.2 eV higher, which may not be a minimum."]}], "thresholds": [{"bond dissociation energy at 0 K": "BMe2(OCH2CF3) → BMe2 + OCH2CF3", "eV": {"ωB97M-V": 5.94, "PBE0-D3(BJ)": 5.66, "r²SCAN-D4": 5.55, "B2GP-PLYP-D3(BJ)": 5.89, "CCSD(T)": 5.99}, "agreement": "They agree on its sign, and span 0.44 eV (7% of ωB97M-V's).", "of_which_eV": {"zero-point": -0.25, "spin–orbit": 0.0}}, {"dissociative ionisation": "e⁻ + BMe2(OCH2CF3) → BMe2⁺ + OCH2CF3 + 2 e⁻", "eV": {"ωB97M-V": 11.81, "PBE0-D3(BJ)": 11.74, "r²SCAN-D4": 11.66, "B2GP-PLYP-D3(BJ)": 11.88, "CCSD(T)": 12.05}, "agreement": "They agree on its sign, and span 0.39 eV (3% of ωB97M-V's).", "of_which_eV": {"zero-point": -0.26, "spin–orbit": 0.0}, "dissociation_energy_of_BMe2(OCH2CF3)⁺_into_these_in_ωB97M-V_eV": 1.88}, {"dissociative ionisation": "e⁻ + BMe2(OCH2CF3) → BMe2 + OCH2CF3⁺ (rearranged) + 2 e⁻", "eV": {"ωB97M-V": 13.73, "PBE0-D3(BJ)": 13.61, "r²SCAN-D4": 13.5, "B2GP-PLYP-D3(BJ)": 13.69, "CCSD(T)": 13.77}, "agreement": "They agree on its sign, and span 0.27 eV (2% of ωB97M-V's).", "of_which_eV": {"zero-point": -0.18, "spin–orbit": 0.0}, "dissociation_energy_of_BMe2(OCH2CF3)⁺_into_these_in_ωB97M-V_eV": 3.81}, {"dissociative attachment": "e⁻ + BMe2(OCH2CF3) → BMe2⁻ + OCH2CF3", "eV": {"ωB97M-V": 5.89, "PBE0-D3(BJ)": 5.77, "r²SCAN-D4": 5.7, "B2GP-PLYP-D3(BJ)": 5.93, "CCSD(T)": 5.82}, "agreement": "They agree on its sign, and span 0.23 eV (4% of ωB97M-V's).", "of_which_eV": {"zero-point": -0.3, "spin–orbit": 0.0}}, {"dissociative attachment": "e⁻ + BMe2(OCH2CF3) → BMe2 + OCH2CF3⁻", "eV": {"PBE0-D3(BJ)": 3.33, "r²SCAN-D4": 3.19, "B2GP-PLYP-D3(BJ)": 3.4, "CCSD(T)": 3.46}, "of_which_eV": {"zero-point": -0.27, "spin–orbit": 0.0}}, {"ion pair": "e⁻ + BMe2(OCH2CF3) → BMe2⁺ + OCH2CF3⁻ + e⁻", "eV": {"ωB97M-V": 9.35, "PBE0-D3(BJ)": 9.4, "r²SCAN-D4": 9.3, "B2GP-PLYP-D3(BJ)": 9.39, "CCSD(T)": 9.52}, "agreement": "They agree on its sign, and span 0.22 eV (2% of ωB97M-V's).", "of_which_eV": {"zero-point": -0.27, "spin–orbit": 0.0}}]}], "notes": ["In ωB97M-V the lowest dissociative ionisation here is e⁻ + BMe2(OCH2CF3) → BMe(OCH2CF3)⁺ + CH3 + 2 e⁻, at 10.48 eV. It's the lowest in the other methods too.", "It's the lowest in the other methods too."]}, "structures": [{"species": "BMe2(OCH2CF3)", "spin": "singlet", "in_ωB97X-D3(BJ)": {"parts": [{"part": "B", "count": 1, "Hirshfeld_charge_e": 0.23}, {"part": "Me", "count": 1, "distances_Å": {"B–C": 1.582}, "Hirshfeld_charge_e": -0.07}, {"part": "Me", "count": 1, "distances_Å": {"B–C": 1.572}, "Hirshfeld_charge_e": -0.06}, {"part": "OCH2CF3", "count": 1, "distances_Å": {"B–O": 1.377}, "Hirshfeld_charge_e": -0.1}], "angles_degrees": {"C–B–C": [122], "C–B–O": [116, 122]}, "zero_point_energy_eV": 3.456, "atoms_Å": "B 0.000 0.000 0.000; C -1.564 -0.212 -0.104; H -2.030 -0.319 0.887; H -1.810 -1.120 -0.682; H -2.058 0.631 -0.617; C 0.760 0.018 1.376; H 1.847 0.149 1.277; H 0.563 -0.912 1.936; H 0.365 0.833 2.007; F -0.259 1.713 -4.168; C 0.241 1.667 -2.915; F 1.462 2.224 -2.941; F -0.542 2.442 -2.137; C 0.272 0.226 -2.423; O 0.785 0.166 -1.119; H -0.751 -0.173 -2.506; H 0.931 -0.338 -3.100"}}, {"species": "BMe2(OCH2CF3)⁺", "spin": "doublet", "⟨S²⟩_in_ωB97M-V": 0.75, "starts_relaxed": {"by the learned potential": 26, "by DFT": 3}, "in_ωB97X-D3(BJ)": {"parts": [{"part": "B", "count": 1, "Hirshfeld_charge_e": 0.33, "Hirshfeld_spin": 0.16}, {"part": "Me", "count": 1, "distances_Å": {"B–C": 1.602}, "Hirshfeld_charge_e": 0.22, "Hirshfeld_spin": 0.26}, {"part": "Me", "count": 1, "distances_Å": {"B–C": 1.713}, "Hirshfeld_charge_e": 0.28, "Hirshfeld_spin": 0.45}, {"part": "OCH2CF3", "count": 1, "distances_Å": {"B–O": 1.289}, "Hirshfeld_charge_e": 0.17, "Hirshfeld_spin": 0.13}], "angles_degrees": {"C–B–C": [106], "C–B–O": [123, 131]}, "zero_point_energy_eV": 3.364, "atoms_Å": "B 0.000 0.000 0.000; C 1.582 -0.234 -0.090; H 1.920 -0.769 0.809; H 1.871 -0.787 -0.993; H 1.963 0.805 -0.109; C -0.715 -1.551 -0.130; H 0.000 -2.370 -0.239; H -1.255 -1.559 0.833; H -1.340 -1.393 -1.025; F -1.907 0.170 2.420; C -2.207 1.406 1.952; F -1.398 2.277 2.554; F -3.471 1.682 2.255; C -2.032 1.438 0.433; O -0.681 1.088 0.117; H -2.727 0.727 -0.037; H -2.210 2.453 0.056"}}], "run_times": ["ωB97X-D3(BJ) relaxations of a neutral species, with its vibrations, and its single points in four functionals and with spin–orbit coupling, and its ions at that structure, its Hartree–Fock orbitals and its dipole in small fields, in PySCF, 2 runs (13 to 17 atoms): 566 to 786 s each on 8 vCPUs (AMD EPYC, Intel Xeon).", "CCSD(T) in a quadruple-zeta basis, in PySCF, 9 runs (13 to 17 atoms): 478 to 8,661 s each on 32 vCPUs (AMD EPYC, Intel Xeon).", "search over the ions' shapes, conformers and spins, with the learned potential OrbMol-v2, 5 runs (4 to 17 atoms): 24 to 89 s each on 4 vCPUs (AMD EPYC).", "ωB97X-D3(BJ) relaxations of a cation, with its vibrations, and its single points in four functionals and with spin–orbit coupling, in PySCF, 2 runs (13 to 17 atoms): 530 to 1,049 s each on 8 vCPUs (AMD EPYC, Intel Xeon).", "ωB97X-D3(BJ) relaxations of an anion, in PySCF (17 atoms): 593 s on 8 vCPUs (Intel Xeon).", "search over shapes, conformers and spins, with the learned potential OrbMol-v2 (13 atoms): 36 s on 4 vCPUs (AMD EPYC).", "ωB97X-D3(BJ) relaxations of an anion, with its vibrations, and its single points in four functionals and with spin–orbit coupling, in PySCF (13 atoms): 854 s on 8 vCPUs (AMD EPYC).", "ωB97X-D3(BJ) relaxations of a neutral species, with its vibrations, and its single points in four functionals and with spin–orbit coupling, and its ions at that structure, its Hartree–Fock orbitals and its dipole in small fields, in PySCF, 3 runs (4 to 9 atoms): 35 to 949 s each on 4 vCPUs (AMD EPYC).", "CCSD(T) in a quadruple-zeta basis, in PySCF, 6 runs (4 to 9 atoms): 9 to 128 s each on 4 vCPUs (AMD EPYC, Intel Xeon).", "ωB97X-D3(BJ) relaxations of a cation, with its vibrations, and its single points in four functionals and with spin–orbit coupling, in PySCF, 3 runs (4 to 9 atoms): 17 to 847 s each on 4 vCPUs (AMD EPYC).", "ωB97X-D3(BJ) relaxations of an anion, with its vibrations, and its single points in four functionals and with spin–orbit coupling, in PySCF, 3 runs (4 to 9 atoms): 29 to 713 s each on 4 vCPUs (AMD EPYC).", "CCSD(T) in a quadruple-zeta basis, in PySCF, 6 runs (8 atoms): 109 to 959 s each on 16 vCPUs (AMD EPYC)."]}